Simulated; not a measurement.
{"series": "on bare Si(100), with buckled dimers (p(2×2)): MCl₃ dissociates at its bond to Cl", "what_changes": "the central atom M", "about": "These values are gathered from the members' own records, and the series may have further members that aren't given here. A pair of members is compared in the methods that have both. The methods disagree on it if two put it in opposite orders, each by more than any stated margin, and it's otherwise too close to tell if one is within that margin. Signs are counted likewise. A percentage is null where the mean size is within the margin. Agreement between methods doesn't show that they're right.", "quantities": [{"quantity": "the reaction energy, in eV", "methods_and_checks": ["Plane-wave PAW DFT on slabs in VASP 6.6.1, with no zero-point terms. A learned potential proposed the structures, r²SCAN+rVV10 converged them, and any other method is a single point on those. This sort of step missed our check against measurements. Against 2 measured activation energies of water's and methanol's sticking on Si(001), with zero-point terms added, r²SCAN+rVV10 was off by 0.45 eV on average (123% of their mean size), and too low in each. On the same structures the error was 0.27 eV (74%) in HSE06-D3(BJ), 0.33 eV (92%) in rev-vdW-DF2, 0.15 eV (40%) in RPBE. An apparent activation energy of sticking is only a rough measure of the saddle's energy from the gas. No precursor was checked. These checks, and any counts of repeated searches, are from calculations in our DFT code, another code. On our DFT code's structures for 81 cases, VASP's barriers and energies differed from that code's by a mean 0.016 eV in r²SCAN+rVV10 (1.4% of their mean size), by 0.009 eV or less in HSE06-D3(BJ) and RPBE (under 1%), and by 0.031 eV in rev-vdW-DF2 (3%). In the 38 quickest of 64 cases that were repeated whole, r²SCAN+rVV10's values differed by a median 0.013 eV (1%). But three of those searches ended with another path or site, and had values up to fourfold, or 1.5 eV, apart. RPBE has no dispersion term, so can put a state that dispersion binds, as it does a large adsorbed molecule, far too high. The methods' agreement is therefore also counted without it."], "members": [{"member": "Al (monomer)", "note": "Its own record lists a doubt.", "r²SCAN+rVV10": -2.3, "HSE06-D3(BJ)": -2.44, "rev-vdW-DF2": -2.15, "RPBE": -1.37}, {"member": "B", "r²SCAN+rVV10": -2.4, "HSE06-D3(BJ)": -2.45, "rev-vdW-DF2": -2.2, "RPBE": -1.57}], "agreement": {"margin": 0.03, "all methods but RPBE": {"on_each_member's_sign": {"agree": 2, "disagree": 0}, "on_each_pair's_order": {"agree": 0, "disagree": 0, "too_close_to_tell": 1}}, "all methods": {"on_each_member's_sign": {"agree": 2, "disagree": 0}, "on_each_pair's_order": {"agree": 0, "disagree": 0, "too_close_to_tell": 1}}, "HSE06-D3(BJ) against r²SCAN+rVV10": {"on_each_member's_sign": {"agree": 2, "disagree": 0}, "on_each_pair's_order": {"agree": 0, "disagree": 0, "too_close_to_tell": 1}, "mean_difference": -0.095, "mean_absolute_difference_as_percent_of_the_mean_size": 4.0, "mean_absolute_difference_in_changes_between_members_as_percent_of_their_mean_size": 90.0}, "rev-vdW-DF2 against r²SCAN+rVV10": {"on_each_member's_sign": {"agree": 2, "disagree": 0}, "on_each_pair's_order": {"agree": 1, "disagree": 0}, "mean_difference": 0.175, "mean_absolute_difference_as_percent_of_the_mean_size": 7.4, "mean_absolute_difference_in_changes_between_members_as_percent_of_their_mean_size": 50.0}, "RPBE against r²SCAN+rVV10": {"on_each_member's_sign": {"agree": 2, "disagree": 0}, "on_each_pair's_order": {"agree": 1, "disagree": 0}, "mean_difference": 0.88, "mean_absolute_difference_as_percent_of_the_mean_size": 37.4, "mean_absolute_difference_in_changes_between_members_as_percent_of_their_mean_size": 100.0}}}]}